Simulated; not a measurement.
{"formula": "HfTiIr", "space_group": "Imma", "property": "relaxed structure and formation energy", "method": {"name": "r²SCAN", "program": "our DFT code", "known_error": "On alloys and other crystals with few anions or none in our tests, it missed measured formation enthalpies by 0.05 eV per atom and volumes by 1.5% on average. Its competing phases and elements may have used one too. Put on one zero, their energies agreed within 0.13 meV per atom in nine of ten, but about one magnetic run in fifty ended in another state."}, "notes": ["A learned potential took the relaxation's first steps, and DFT finished it. No distortion of lower symmetry was looked for, except any that an order of spins or orbitals brings, so the crystal may be unstable against one.", "The values with spin–orbit coupling rest on a further run, with no atom moved. All the others leave it out. In our tests on six compounds, our DFT code and VASP differed by 0.01 eV per atom on average in the coupling's effect on the formation energy.", "The hull is built from a list of measured and predicted phases of these elements, in the same method. Most of those were relaxed by a learned potential and then loosely by DFT, which in a few left the potential's cell as it was.", "In our tests the cohesive energies of 22 transition metals missed by 0.4 eV per atom on average, and a compound carries its elements' errors in proportion.", "The states at the Fermi level are averaged over about 0.1 eV.", "The formation energy is relative to hcp Hf, ω-Ti (lower in r²SCAN than its usual form) and fcc Ir."], "values": {"formation_energy_eV_per_atom": -0.841, "energy_above_hull_meV_per_atom": 0, "cohesive_energy_eV_per_atom": 6.9, "band_gap_eV": 0.0, "states_at_fermi_level_per_eV_per_atom": 0.67, "unenhanced_sommerfeld_coefficient_mJ_per_K2_per_mol_of_atoms": 1.59, "density_g_per_cm3": 13.5, "volume_Å3_per_atom": 17.17, "magnetic_order": "none", "formation_energy_with_spin_orbit_eV_per_atom": -0.851, "band_gap_with_spin_orbit_eV": 0.0, "states_at_fermi_level_with_spin_orbit_per_eV_per_atom": 0.72, "dimensions_of_bonding": 3, "is_polar": false, "nearest_neighbours_Å": {"Ti–Ir": 2.6, "Hf–Ir": 2.95}, "neighbours": {"Hf": "6 Ir (2 at 2.95 and 4 at 3.13 Å), 6 Ti (2 at 3.02 and 4 at 3.15 Å) and 4 Hf (2 at 3.14 and 2 at 3.31 Å)", "Ti": "4 Ir at 2.60 Å, 2 Ti at 2.65 Å and 6 Hf (2 at 3.02 and 4 at 3.15 Å) [icosahedron]", "Ir": "4 Ti at 2.60 Å, 2 Ir at 2.73 Å and 6 Hf (2 at 2.95 and 4 at 3.13 Å) [icosahedron]"}, "lowest_mixture_of_other_formulas": [{"formula": "Hf3Ti2Ir3", "space_group": "P6_3/mcm", "share_of_atoms": 0.762, "formation_energy_eV_per_atom": -0.902, "structure_is_by_analogy": true}, {"formula": "Hf2Ti3Ir", "space_group": "P6_3/mmc", "share_of_atoms": 0.143, "formation_energy_eV_per_atom": -0.446, "structure_is_by_analogy": true}, {"formula": "Ti3Ir", "space_group": "Pm-3n", "share_of_atoms": 0.095, "formation_energy_eV_per_atom": -0.614, "structure_is_from": "the Materials Project"}], "energy_above_that_mixture_meV_per_atom": -31}, "structure": {"cell": {"a": 5.309, "b": 5.464, "c": 7.102}, "sites": [["Hf", "4e", 0, 0.25, 0.6314], ["Ti", "4c", 0.25, 0.25, 0.25], ["Ir", "4a", 0, 0, 0]], "relaxed_in": "r²SCAN", "before_relaxation": {"source": "a calculated one from the Alexandria database", "space_group": "Imma", "cell": {"a": 5.304, "b": 5.48, "c": 7.157}, "sites": [["Hf", "4e", 0, 0.25, 0.6306], ["Ti", "4c", 0.25, 0.25, 0.25], ["Ir", "4a", 0, 0, 0]]}}, "notes_on_the_results": {"notes": ["Another structure of this formula, one built by analogy with a form of HfRhSi, in space group Pnma, lies 8 meV per atom above the crystal.", "The relaxed crystal is itself among the listed phases, one from Alexandria.", "No lower state came from starting with parallel or opposed spins."]}, "run_times": {"relaxation_and_ground_state": ["The learned potential PET-MAD, first guess at the structure, which DFT may not use (6 atoms): 10 s on 4 vCPUs (Intel Xeon).", "Our DFT code, r²SCAN single point, 10 runs: from 10 s (6 atoms, 300 k-points, light settings) to 33 s (12 atoms, 150 k-points, spin-polarised, light settings) on 4 vCPUs (AMD EPYC), summing to 3.1 min.", "Our DFT code, r²SCAN single point, 2 runs (12 atoms, 192 k-points, spin-polarised, light settings): 22 to 28 s each on 16 vCPUs (AMD EPYC).", "Our DFT code, r²SCAN relaxation (6 atoms, 7×7×7 k-mesh, 6 steps): 23 s on 4 vCPUs (AMD EPYC).", "Our DFT code, r²SCAN single point with band energies (6 atoms, 432 k-points, bands at 322 k-points): 12 s on 16 vCPUs (AMD EPYC).", "Our DFT code, r²SCAN single point with density of states (6 atoms, 6×6×6 k-mesh, 12×12×12 k-mesh for the density of states): 21 s on 4 vCPUs (AMD EPYC).", "Our DFT code, r²SCAN+SOC single point with density of states (6 atoms, 6×6×6 k-mesh, 12×12×12 k-mesh for the density of states): 21 s on 16 vCPUs (AMD EPYC).", "Together these used 38 vCPU-minutes."]}}